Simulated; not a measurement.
{"formula": "Sr2Au3In4Ga", "space_group": "P-4m2", "property": "Mössbauer parameters", "of": {"nucleus": "197Au"}, "method": {"name": "r²SCAN", "program": "dft", "known_error": "Those of linear gold(I) were 11 to 38% too small, and those of square-planar gold(III) up to 1.9 mm/s off, most of all where the measured one is near zero."}, "notes": ["Spin–orbit coupling is left out, which can move the gradients at and beside Au and In. In our tests it moved some heavy elements' by next to nothing, and Bi's in Bi₂Se₃ by over half.", "The line was fitted to shifts from −1.47 to +2.45 mm/s, so one outside that range may be further off."], "caution": "Some of these results are doubtful; see the notes after them.", "structure": {"cell": {"a": 4.639, "c": 11.565}, "sites": [["Sr", "2g", 0, 0.5, 0.2452], ["Au", "1a", 0, 0, 0], ["Au", "2g", 0, 0.5, 0.6358], ["In", "1c", 0.5, 0.5, 0.5], ["In", "1d", 0, 0, 0.5], ["In", "2g", 0, 0.5, 0.8693], ["Ga", "1b", 0.5, 0.5, 0]], "relaxed_in": "r²SCAN", "starting_structure": "a calculated one from the Alexandria database"}, "values": {"sites": {"Au1": {"isomer_shift_mm_per_s": null, "quadrupole_splitting_mm_per_s": -0.76, "Vzz_1e21_V_per_m2": -7.13, "asymmetry": 0, "Vzz_axis": "along c"}, "Au2": {"isomer_shift_mm_per_s": null, "quadrupole_splitting_mm_per_s": -0.47, "Vzz_1e21_V_per_m2": -4.27, "asymmetry": 0.54, "Vzz_axis": "along c (towards a neighbouring In)"}}}, "ground_state": {"method": "r²SCAN", "program": "dft", "energy_above_hull_meV_per_atom": 29, "magnetic_order": "none"}, "notes_on_the_results": {"notes": ["The parameters are for atoms at rest. Velocities are for the γ ray of 77.3 keV. The splitting has the sign of eQVzz, for the ground level's tabulated quadrupole moment Q of +547 mb (Stone, IAEA, INDC(NDS)-0833, 2021). A site's number counts its element's sites in the structure's order.", "At Au1 the isomer shift comes out as +3.29 mm/s.", "At Au2 the isomer shift comes out as +4.11 mm/s.", "At Au2, a coarser mesh of k-points changes the quadrupole splitting by 0.04 mm/s.", "By Löwdin's projections in the DFT code, Au1's d orbitals hold 9.65 electrons, and dxy + dx²−y² − (dxz + dyz)/2 − dz² is +0.01, with z along the axis of Vzz; Au2's d orbitals hold 9.63 electrons, and dxy + dx²−y² − (dxz + dyz)/2 − dz² is 0.00, with z along the axis of Vzz. These counts move charge from anions to cations, so they compare only between sites with like neighbours, and to about 0.03 electron. A positive imbalance makes Vzz more positive, but uneven p orbitals, which aren't counted, often outweigh it.", "The isomer shift is against a source in Pt, from the density at the nucleus by a straight line that is fitted to the measured shifts of 12 sites. It misses those by nearly a fifth of their range, so the shift isn't given as a value."]}, "run_times": {"this_property": ["r²SCAN single point with electric field gradients (10 atoms, 1,620 k-points): 2.8 min on 4 vCPUs (Intel Xeon).", "r²SCAN single point with electric field gradients on a coarser k-mesh as a check (10 atoms, 768 k-points): 95 s on 4 vCPUs (Intel Xeon).", "r²SCAN single point (10 atoms, 384 k-points): 44 s on 4 vCPUs (AMD EPYC).", "Together these used 21 vCPU-minutes."]}}